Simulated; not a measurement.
{"formula": "Sc3GaO6", "space_group": "R-3", "property": "point defect", "of": {"defect": "Ga on Sc's site"}, "method": {"name": "r²SCAN supercell at one k-point, searched from several starting structures in PBEsol, corrected for its size, and set against HSE06's band edges", "program": "VASP 6.6.1, with our DFT code for the band edges and the permittivity, and pydefect 0.10.1 for the correction", "known_error": "This sort of defect wasn't checked systematically, but donors' levels deeper than 0.1 eV were 0.4 eV from measured ones on average, and anion vacancies' 0.6 eV, and localised holes were up to 0.8 eV too deep; formation energies were 0.5 eV off for Schottky and Frenkel pairs, nearly all in halides, and a like calculation of neutral oxygen vacancies was 0.8 eV off."}, "notes": ["Charges from +2 to −2 were calculated, in a supercell of 80 atoms whose images lie 10.2 Å apart. There, at one mean-value k-point, away from Γ, VASP relaxed 16 defect structures with PBEsol, and then, with r²SCAN, the best at each charge that the defect held. A relaxation stops, often at its first step in the second functional, once it is predicted to gain under 4 meV more in the first or 8 meV in the second, and that gain is counted. One that runs out of steps may have up to 50 meV left. The size correction (after Kumagai and Oba) uses a static permittivity of 12.9 to 14.4 by axis.", "The remaining notes are on the crystal's structure and ground state.", "The gap in r²SCAN is typically 20 to 30% too narrow, by our tests."], "caution": "Some of these results are doubtful; see the notes after them.", "structure": {"cell": {"a": 8.773, "c": 10.228}, "sites": [["Sc", "18f", 0.0421, 0.2673, 0.2057], ["Ga", "3a", 0, 0, 0], ["Ga", "3b", 0, 0, 0.5], ["O", "18f", 0.0253, 0.2077, 0.4006], ["O", "18f", 0.0272, 0.1867, 0.8791]], "relaxed_in": "r²SCAN", "starting_structure": "a calculated one from the Alexandria database"}, "values": {"host_band_gap_eV": 6.26, "stable_charges": [2, 1, 0], "further_charges_may_be_stable": true, "transition_levels": [{"charges": "+2/+1", "above_valence_band_eV": null, "below_conduction_band_eV": null}, {"charges": "+1/0", "above_valence_band_eV": 0.89, "below_conduction_band_eV": 5.37, "kind": "hole localised at the defect"}], "formation_energy_with_fermi_level_at_valence_band_top_eV": {"+2": -0.93, "+1": -0.42, "0": 0.47}, "formation_energy_with_fermi_level_in_mid_gap_eV": 0.47, "growth_for_these_energies": {"favours_the_defect": "most", "chemical_potentials_from_elements_at_0_K_eV": {"Ga": -3.57, "Sc": -7.99}, "in_equilibrium_with": ["the phases into which the crystal would decompose, in its place", "solid ScGaO₃ from the Materials Project"]}, "unpaired_electrons": {"+2": 0, "+1": 1, "0": 0}}, "ground_state": {"method": "r²SCAN", "program": "our DFT code", "energy_above_hull_meV_per_atom": 11, "magnetic_order": "none"}, "notes_on_the_results": {"notes": ["Aligned by the mean electrostatic potential, HSE06's valence-band top lies 0.72 eV below r²SCAN's, and its conduction-band bottom 0.58 eV above r²SCAN's, whose gap is 4.96 eV with the supercell's settings. Unless it is said below, a deep level stays put while those edges move, so its depth changes by that edge's shift.", "The level (+2/+1) isn't settled, since if the localised hole comes out too deep, it comes out too near the valence band. The crossing (+2/0) doesn't depend on that, and lies 0.70 eV above the valence-band top. At the level (+1/0) the hole is localised on a single O (one with 2 Ga and 2 Sc neighbours). Its energy is taken from the orbital that it empties, in the distorted cell with that orbital filled, since r²SCAN would spread it out, and moves with the valence-band top from r²SCAN to HSE06.", "At a charge of 0, it has 6 O at 1.96 to 2.13 Å, where Sc had 6 O at 2.05 to 2.18 Å. At a charge of +2, it has 5 O at 1.89 to 1.99 Å, where Sc had 6 O at 2.05 to 2.18 Å (of which 1 O is now 2.59 Å away), and lies 0.5 Å off the site, and one O atom has moved 1.2 Å off its site. At a charge of −2, it has 6 O at 2.16 to 2.63 Å, where Sc had 6 O at 2.05 to 2.18 Å. At a charge of +1 the defect has the localised hole. 69% of its orbital is on one O, with 9% on another O nearby. The first O's 2 bonds to Ga, of 1.97 to 2.13 Å, lengthen by between 0.05 and 0.48 Å, and its 2 bonds to Sc, of 2.04 to 2.19 Å, lengthen by 0.06 Å. The O moves 0.31 Å relative to those neighbours.", "These energies put the crystal 11 meV per atom above its competing phases of other formulas, which is within the functional's error, so it is taken as level with them, which narrows the chemical potentials' range or fixes them.", "The following capture's numbers are only for information, and aren't settled, since the energy of one of its two charges isn't. At a charge of −2 the defect can capture a hole from the valence-band top, which frees 5.26 eV. The atoms then move, by 2.6 amu^½ Å in mass-weighted distance, and give 1.30 eV to phonons, so the emission peaks at 3.97 eV. Of that relaxation, 0.32 eV is the correction for the cell's size, mostly for the ions' polarisation beyond it. The motion and its forces are only those within the cell. By the forces that set off that motion, the phonons' mean energy is 55 meV, and so the Huang–Rhys factor is 24. That makes the band 0.63 eV wide at half its height in the cold, and 0.71 eV at 300 K. The two states' parabolas cross 3.0 eV up, which is the classical barrier to capture without light. Any error in HSE06's gap passes into these energies. This capture is at the level (−1/−2), 5.26 eV above the valence-band top and 1.00 eV below the conduction-band bottom. That isn't among the levels above, since the state at a charge of −1 misses being stable by 0.25 eV where it comes nearest. In that state, with one unpaired electron and 42% of the atoms' spin on one Ga, it has 6 O at 2.02 to 2.38 Å, where Sc had 6 O at 2.05 to 2.18 Å.", "At a charge of −2, but for the move of the conduction-band bottom to HSE06's, electrons are bound hardly more deeply than in the perfect crystal, if at all, and may lie on the host. So that charge isn't counted. By this method a hole also traps itself in the perfect crystal, by 0.46 eV, so no more than the rest of its depth binds it to the defect. Whether a charge more negative than 0 is stable isn't known, since that turns on an energy that this method can't give.", "These numbers aren't settled, and are only for information. With the Fermi level at the valence-band top, the formation energy came out at 6.25 eV at a charge of −1 and 11.51 eV at −2. Counted from the valence-band top, the runs put the level (+2/+1) at 0.52 eV and the level (0/−2) at 5.52 eV.", "O₂ is taken as no richer than at 1000 K and 1 bar, and all else is at 0 K. With the Fermi level less than 0.47 eV above the valence-band top its energy is below zero, so it would form until it had pushed the Fermi level back.", "The charge +1 is stable by only 0.19 eV, which is within this method's error, so it may not be stable at all. An electron that might trap itself beside it wasn't sought. This Ga has no valence electron left to give once the defect's charge is 0, so at +2 the further holes are on the host's atoms, some of which may have formed a new bond. Only the nearest neighbours are listed, so longer bonds may be left out. HSE06 often makes so wide a gap too narrow, by a few tenths of an eV or, in the widest, by over 2 eV, so levels may lie further from one edge or both than is given, and one just inside the true gap may be missed. The edges' error also passes into the formation energies of charged states, and of those with a shallow or localised carrier.", "The remaining notes are on the crystal's structure and ground state.", "Learned potentials relaxed some other structures of this formula and put them higher, and DFT didn't calculate them, so one may still be lower."]}, "run_times": {"this_property": ["Our DFT code, r²SCAN single point (20 atoms, 54 k-points): 9 s on 4 vCPUs (Intel Xeon Platinum 8259CL).", "Our DFT code, HSE06 single point with band energies (20 atoms, 3×3×3 k-mesh, bands at 4 k-points): 95 s on 16 vCPUs (Intel Xeon).", "Our DFT code, r²SCAN single point with band energies (20 atoms, 81 k-points, bands at 4 k-points): 8 s on 4 vCPUs (Intel Xeon 6975P-C).", "Our DFT code, r²SCAN DFPT Γ-point phonons, permittivity and Born charges with their ground state (20 atoms, 54 k-points, further k-points of its own for the field's response): 75 s on 4 vCPUs (AMD EPYC 9R45).", "pydefect, finite-size charge corrections, 26 runs: 2 to 6 s each on 4 vCPUs, summing to 67 s.", "Its runs, timed or not, include those on the perfect crystal, and any on an element, but not those behind its hull of competing phases."]}}